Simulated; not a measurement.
{"formula": "Pd0.746Au0.254", "space_group": "Fm-3m", "property": "random alloy", "of": {"alloy": "Pd1-xAux", "x": 0.254}, "method": {"name": "r²SCAN on a special quasirandom cell of 63 atoms, at 0 K and without the entropy of mixing", "program": "The DFT code, and icet 4.0 for the arrangement", "known_error": "In our tests on eight alloys of two metals, the mixing energy missed the measured or fitted one by 17 meV per atom on average, and by 48 in Cu–Au."}, "notes": ["The cell's spins were started in the ferromagnetic order that was found for Pd. No other start was tried, so a lower state may exist, and a real alloy's spins may be disordered. The mixing energy is taken from each end member's own lowest state, which for Au has no moments.", "In our tests on metals, r²SCAN made strong magnets' moments 14% too large on average, and gave moments to many that have no magnetic order, which can also shift a mixing energy.", "The distances are means over each shared site's 12 nearest atoms.", "The formation energy is relative to fcc Pd (ferromagnetic in r²SCAN, unlike the real metal; the moments lower it by about 10 meV per atom) and fcc Au.", "Our list of phases has no other structure of this formula, so none was compared."], "structure": {"cell": {"a": 3.966}, "sites": [[{"Pd": 0.746, "Au": 0.254}, "4a", 0, 0, 0]], "relaxed_in": "r²SCAN", "starting_structure": "one between the relaxed Pd and Au, both begun in the structure of Pd, which is a measured one from the Crystallography Open Database"}, "values": {"mixing_energy_meV_per_atom": -41.4, "interaction_parameter_eV_per_shared_site": -0.218, "formation_energy_eV_per_atom": -0.041, "net_spin_moment_μB_per_atom": 0.21, "mean_sizes_of_spin_moments_in_atomic_spheres_μB": {"Pd": 0.29}, "density_g_per_cm3": 13.78, "volume_Å3_per_atom": 15.59, "volume_above_vegards_law_percent": 0.0, "mean_nearest_neighbour_distances_Å": {"Pd–Pd": 2.79, "Pd–Au": 2.81, "Au–Au": 2.84}}, "ground_state": {"method": "r²SCAN", "program": "dft", "energy_above_hull_meV_per_atom": 16}, "notes_on_the_results": {"notes": ["Among measured and predicted phases the hull is of Pd3Au (Pm-3m) and PdAu (I4_1/amd), and lies 57 meV per atom below the end members in this structure, from which the mixing energy is taken.", "The mixing energy takes the end members on their usual meshes, and would be −40.6 meV per atom with them on the cell's own k-points. In our tests on small cells of metals, the k-points left errors of up to 4 meV per atom in the mixing energy.", "The structure is the supercell's average, in Pd's symmetry, and the atoms lie up to 0.06 Å from its sites. A learned potential took the relaxation's first steps, and DFT finished it."]}, "run_times": {"this_property": ["r²SCAN single point, 15 runs: from 1 s (1 atom, 15×15×15 k-mesh, light settings) to 85 s (1 atom, 7,560 k-points, spin-polarised) on 4 vCPUs, summing to 3.2 min.", "r²SCAN single point (63 atoms, 120 k-points, spin-polarised): 94 min on 32 vCPUs (AMD EPYC).", "r²SCAN relaxation, 7 runs (1 atom): from 2 s (2,000 k-points, 4 steps) to 19 s (24×24×24 k-mesh, spin-polarised, 4 steps) on 4 vCPUs, summing to 55 s.", "r²SCAN relaxation (63 atoms, 48 k-points, spin-polarised, 4 steps): 3.0 h on 16 vCPUs (Intel Xeon).", "r²SCAN single point with band energies, 2 runs (1 atom): 2 s (14×14×14 k-mesh, bands at 332 k-points) and 10 s (24×24×24 k-mesh, bands at 413 k-points, spin-polarised) on 4 vCPUs (Intel Xeon).", "The learned potential PET-MAD, first guess at the structure, which DFT may not use (1 atom): 12 s on 4 vCPUs (Intel Xeon).", "The learned potential PET-OMat, relaxations of the shaken end members, with the choice of their supercell (63 atoms): 36 s on 4 vCPUs (Intel Xeon).", "icet and the learned potential PET-OMat, search for a special quasirandom structure, and its relaxation to start DFT from (63 atoms): 24 s on 4 vCPUs (Intel Xeon).", "Together these used 98 vCPU-hours.", "Its runs, timed or not, include those on its pure end members."]}}